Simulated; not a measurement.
{"material": "amorphous Si₃₉H₃₅C₂₆ at 1.929 g/cm³", "family": "covalent amorphous films", "design": {"base": "C", "second": "H", "second_percent": 35, "third": "Si", "third_percent": 39, "fourth": null, "fourth_percent": 0, "packing": 86}, "nominal_atomic_percent": {"C": 26.0, "H": 35.0, "Si": 39.0}, "method": "One cell of this glass, which learned potentials quenched from the melt and DFT then relaxed. One cell's values scatter about the glass's. Springs hindered gas molecules from forming while it was hot, and where there is Si they also hinder any O from bonding to C or H. The density is an input. So fast a quench leaves far more dangling bonds than a real film has, and the composition may really crystallise or unmix. VASP then calculated the cells in r²SCAN+rVV10 at one k-point, without spin. A cell counts as relaxed if no force is over 0.15 eV/Å. A learned potential proposes how the ions follow a strain or a field, and directions in which it slides are pinned. That can leave one cell's modulus a fifth too high. The moduli are Voigt's averages, an upper bound. Neighbours are counted within 0.4 Å of the sum of their covalent radii but not across four-membered rings, and their means are over the atoms other than hydrogen. The mean bond length averages each kind of bond's median, and leaves out bonds to hydrogen. The formation energy is from the elements' crystals and molecules, whose runs had their own cutoff and k-meshes, with no correction. The electrons' responses are plain r²SCAN's. The spectrum is of independent electrons on a finer mesh, with the empty bands raised by HSE06's shift. The index is at 633 nm, from ε∞ in a finite field, with that spectrum's dispersion. A defect's absorption can pull a cell's index below √ε∞.", "check_against_measurements": {"summary": "Against measurements on deposited films, at their measured densities, this method's mean error, and its root-mean-square error in a change, were: Young's modulus 15% high and 31% (9 cases, and 4 with no value); index 31% high and 76% (10 cases, and 7 with no value); dielectric constant κ 4% low and 23% (13 cases, and 1 with no value). Over amorphous materials of all sorts, they were 1% high and 2% for 50 bond lengths, and 1% high and 13% for 53 coordination numbers. The index did no better than predicting no change. No formation energy or thermal conductivity was compared.", "properties": {"Young's modulus": {"bar": "missed, with an error in a change of 31%, against a bar of 22% and 143% for predicting no change", "least_change_taken_as_resolved": "37%"}, "dielectric constant κ": {"bar": "missed, with an error in a change of 23%, against a bar of 15% and 40% for predicting no change", "least_change_taken_as_resolved": "27%"}, "mean bond length": {"bar": "missed, with an error in a change of 2.7% among films, against a bar of 2% and 22% for predicting no change", "least_change_taken_as_resolved": "4%"}, "mean coordination number": {"bar": "missed, with an error in a change of 13% (15% among films), against a bar of 10% and 69% for predicting no change", "least_change_taken_as_resolved": "17%"}}, "failed": {"refractive index": "an error in a change of 76%, against a bar of 3.5% and 18% for predicting no change"}}, "caution": "Some of these results are doubtful; see the notes after them.", "atoms_in_the_cell": {"C": 34, "H": 46, "Si": 51}, "density_g_per_cm3": 1.929, "youngs_modulus_gpa": 78.342, "mean_coordination": 3.988, "mean_bond_length_angstrom": 1.93, "formation_energy_ev_per_atom": 0.068, "pressure_gpa": -0.597, "bulk_modulus_gpa": 43.164, "shear_modulus_gpa": 32.711, "failures": [], "structure_from_the_learned_potential": {"cubic_cell_side_angstrom": 11.755, "positions_angstrom": {"C": [[1.504, 9.22, 10.76], [7.35, 11.328, 9.25], [8.587, 6.677, 11.205], [11.673, 6.582, 9.995], [6.252, 7.605, 4.223], [9.988, 1.193, 9.589], [3.633, 8.538, 0.427], [8.472, 5.55, 4.059], [4.006, 6.136, 2.531], [2.86, 11.515, 0.96], [9.978, 11.024, 1.902], [8.159, 3.266, 2.414], [1.539, 6.635, 0.847], [8.232, 9.56, 11.626], [4.587, 4.874, 4.872], [10.661, 5.004, 0.69], [7.043, 10.04, 3.04], [5.741, 10.664, 0.114], [1.041, 9.495, 2.223], [10.691, 3.506, 3.469], [7.875, 0.973, 0.21], [6.678, 8.437, 9.672], [10.555, 2.303, 0.593], [11.456, 6.626, 3.135], [10.911, 8.248, 0.414], [10.226, 9.667, 9.447], [6.27, 7.614, 0.992], [0.787, 1.125, 2.591], [8.857, 8.122, 2.426], [0.405, 3.61, 9.892], [1.819, 3.722, 0.662], [1.828, 4.228, 3.314], [0.046, 11.355, 11.723], [5.597, 1.054, 2.284]], "H": [[5.616, 1.344, 10.466], [8.618, 2.95, 5.31], [6.353, 5.12, 11.511], [4.207, 1.145, 4.689], [0.03, 8.928, 4.727], [2.042, 7.806, 4.106], [4.335, 6.072, 11.675], [3.352, 3.412, 9.909], [2.291, 0.066, 10.008], [0.059, 5.018, 5.326], [6.508, 0.448, 4.831], [4.625, 3.447, 2.423], [1.403, 5.324, 7.977], [9.834, 7.718, 4.891], [2.135, 5.804, 5.443], [9.693, 4.731, 9.786], [6.649, 5.809, 6.258], [0.002, 8.556, 7.459], [4.192, 2.082, 0.154], [6.694, 3.672, 6.388], [5.948, 11.324, 6.805], [9.413, 10.029, 4.435], [4.549, 2.731, 6.598], [11.141, 2.622, 7.551], [2.695, 11.185, 3.724], [3.108, 6.744, 7.363], [9.0, 0.277, 7.149], [2.395, 3.483, 5.887], [8.233, 7.438, 6.141], [11.439, 10.918, 7.237], [4.973, 4.837, 7.612], [7.802, 2.085, 8.155], [4.709, 0.266, 8.662], [7.19, 9.713, 5.82], [0.816, 1.134, 8.701], [8.542, 3.287, 10.76], [9.62, 9.416, 6.758], [4.943, 10.004, 4.918], [6.857, 5.659, 9.274], [6.261, 3.052, 0.588], [4.641, 10.277, 2.294], [10.945, 1.111, 4.986], [6.029, 2.703, 4.41], [2.983, 8.933, 6.507], [10.813, 5.022, 7.79], [8.67, 6.978, 8.496]], "Si": [[2.735, 4.555, 4.915], [9.687, 6.97, 3.628], [11.497, 2.129, 8.911], [8.53, 0.821, 8.446], [2.154, 3.988, 10.582], [1.73, 11.083, 11.155], [6.563, 0.277, 10.832], [6.52, 8.979, 11.494], [7.223, 6.042, 0.537], [5.562, 1.338, 4.126], [0.03, 3.634, 0.008], [10.105, 5.707, 10.817], [9.122, 8.125, 0.534], [11.182, 0.729, 1.32], [7.428, 6.566, 5.267], [10.775, 9.655, 7.653], [4.095, 10.236, 0.692], [5.097, 4.701, 3.083], [9.2, 2.001, 11.091], [7.016, 2.108, 1.444], [8.904, 11.176, 0.381], [1.85, 8.472, 0.797], [11.517, 6.587, 1.272], [5.262, 4.024, 6.406], [10.44, 11.313, 10.436], [7.657, 6.87, 9.579], [0.709, 8.219, 3.62], [5.734, 11.032, 8.239], [2.383, 5.294, 1.85], [6.295, 9.445, 4.679], [4.536, 7.058, 1.03], [11.317, 9.903, 1.173], [5.07, 8.795, 8.685], [3.863, 1.387, 1.413], [11.495, 8.442, 10.38], [1.753, 6.312, 10.719], [9.899, 3.589, 1.727], [11.339, 1.823, 3.757], [3.108, 8.285, 10.294], [0.15, 4.886, 3.85], [1.836, 11.219, 2.515], [0.152, 5.174, 8.779], [4.562, 6.757, 4.483], [7.362, 4.965, 2.578], [8.247, 9.698, 9.759], [3.937, 7.796, 6.712], [6.022, 11.049, 1.96], [8.95, 3.727, 4.103], [7.004, 8.166, 2.592], [8.941, 9.964, 3.034], [2.01, 2.635, 2.187]]}}, "structure_relaxed_by_dft": {"cubic_cell_side_angstrom": 11.755, "positions_angstrom": {"C": [[1.498, 9.217, 10.738], [7.341, 11.306, 9.237], [8.59, 6.661, 11.205], [11.681, 6.564, 9.998], [6.228, 7.621, 4.195], [9.966, 1.189, 9.588], [3.62, 8.531, 0.426], [8.431, 5.542, 4.036], [3.987, 6.171, 2.584], [2.858, 11.514, 0.931], [9.976, 11.0, 1.881], [8.141, 3.218, 2.426], [1.545, 6.613, 0.848], [8.238, 9.541, 11.61], [4.582, 4.85, 4.866], [10.648, 4.992, 0.702], [7.046, 10.04, 3.024], [5.741, 10.638, 0.093], [1.038, 9.501, 2.211], [10.684, 3.531, 3.464], [7.874, 0.951, 0.202], [6.682, 8.413, 9.649], [10.549, 2.285, 0.605], [11.468, 6.628, 3.135], [10.927, 8.232, 0.402], [10.223, 9.668, 9.424], [6.262, 7.596, 0.98], [0.753, 1.097, 2.588], [8.862, 8.113, 2.413], [0.383, 3.596, 9.901], [1.824, 3.704, 0.68], [1.83, 4.197, 3.33], [0.03, 11.343, 11.705], [5.574, 1.036, 2.253]], "H": [[5.615, 1.333, 10.456], [8.588, 2.986, 5.374], [6.322, 5.145, 11.498], [4.179, 1.212, 4.652], [0.015, 8.946, 4.721], [2.049, 7.836, 4.107], [4.279, 6.026, 11.744], [3.333, 3.407, 9.872], [2.268, 0.078, 9.987], [0.097, 5.043, 5.34], [6.481, 0.439, 4.822], [4.564, 3.487, 2.345], [1.416, 5.275, 7.995], [9.813, 7.687, 4.889], [2.16, 5.881, 5.378], [9.698, 4.725, 9.774], [6.606, 5.85, 6.248], [11.728, 8.53, 7.42], [4.185, 2.1, 0.142], [6.703, 3.695, 6.392], [5.889, 11.352, 6.82], [9.407, 10.01, 4.455], [4.564, 2.697, 6.589], [11.121, 2.642, 7.543], [2.748, 11.173, 3.679], [3.129, 6.668, 7.367], [8.957, 0.298, 7.123], [2.391, 3.581, 5.987], [8.219, 7.46, 6.104], [11.432, 10.906, 7.188], [4.943, 4.828, 7.595], [7.759, 2.098, 8.199], [4.688, 0.227, 8.742], [7.124, 9.749, 5.823], [0.794, 1.117, 8.685], [8.524, 3.296, 10.767], [9.589, 9.408, 6.742], [4.896, 10.016, 4.856], [6.911, 5.619, 9.259], [6.257, 3.025, 0.552], [4.632, 10.238, 2.294], [0.535, 2.176, 5.079], [6.063, 2.7, 4.355], [2.943, 8.885, 6.541], [10.791, 5.022, 7.79], [8.713, 6.975, 8.481]], "Si": [[2.709, 4.571, 4.93], [9.684, 6.945, 3.614], [11.478, 2.124, 8.891], [8.505, 0.83, 8.435], [2.146, 3.944, 10.59], [1.726, 11.086, 11.147], [6.561, 0.259, 10.822], [6.525, 8.958, 11.483], [7.224, 6.023, 0.533], [5.548, 1.34, 4.099], [0.01, 3.623, 0.03], [10.106, 5.683, 10.833], [9.135, 8.117, 0.528], [11.196, 0.72, 1.352], [7.408, 6.573, 5.241], [10.763, 9.651, 7.616], [4.097, 10.232, 0.709], [5.074, 4.684, 3.077], [9.198, 2.008, 11.1], [7.0, 2.086, 1.432], [8.902, 11.152, 0.384], [1.829, 8.467, 0.795], [11.516, 6.573, 1.28], [5.256, 4.0, 6.398], [10.444, 11.313, 10.417], [7.684, 6.851, 9.559], [0.705, 8.229, 3.617], [5.711, 11.019, 8.251], [2.373, 5.267, 1.879], [6.264, 9.466, 4.651], [4.517, 7.061, 1.057], [11.313, 9.899, 1.158], [5.066, 8.758, 8.664], [3.827, 1.39, 1.389], [11.488, 8.436, 10.36], [1.745, 6.287, 10.737], [9.913, 3.56, 1.785], [11.25, 1.683, 4.087], [3.092, 8.265, 10.3], [0.126, 4.848, 3.863], [1.82, 11.25, 2.513], [0.143, 5.155, 8.768], [4.558, 6.735, 4.466], [7.358, 4.915, 2.575], [8.251, 9.691, 9.748], [3.906, 7.749, 6.698], [6.026, 11.042, 1.934], [8.976, 3.684, 4.13], [7.014, 8.171, 2.573], [8.955, 9.972, 3.047], [1.925, 2.572, 2.238]]}}, "notes_on_the_results": {"known_limit": "A later test found that the cells of amorphous Si₃₉H₃₅C₂₆ at 1.929 g/cm³ (a packing of 86) have partly unmixed. On average, H is 56% of the atoms in a cell's richer half and 18% in the other, where a random mix would give about 42% and 28%. The means over the cells may therefore depend on their size, and needn't be a uniform film's. "}, "run_times": ["melt and quenches on learned NEPs in LAMMPS, and an anneal on PET-MAD-S 1.6, 6 runs (131 to 133 atoms): 4,793 to 5,699 s each on 4 vCPUs (AMD EPYC, Intel Xeon).", "r²SCAN+rVV10 relaxation in VASP, 4 runs (131 to 133 atoms): 672 to 1,154 s each on 16 vCPUs (AMD EPYC, Intel Xeon).", "r²SCAN response to a field in VASP, 3 runs (131 to 133 atoms): 1,129 to 3,469 s each on 16 vCPUs (AMD EPYC, Intel Xeon).", "r²SCAN response to a field in VASP (again, by damped steps, as the Born charges had missed their sum rule) (131 atoms): 6,386 s on 16 vCPUs (AMD EPYC).", "r²SCAN+rVV10 force constants in VASP, 3 runs (131 to 133 atoms): 569 to 1,145 s each on 16 vCPUs (AMD EPYC).", "r²SCAN+rVV10 elastic constants in VASP, 4 runs (131 to 133 atoms): 905 to 1,471 s each on 16 vCPUs (AMD EPYC, Intel Xeon).", "HSE06 levels in VASP, 3 runs (131 to 133 atoms): 108 to 186 s each on 16 vCPUs (AMD EPYC).", "r²SCAN optical spectrum in VASP, 3 runs (131 to 133 atoms): 529 to 906 s each on 16 vCPUs (AMD EPYC, Intel Xeon)."]}